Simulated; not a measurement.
{"formula": "CsRb2I3", "space_group": "P-3m1", "property": "relaxed structure and formation energy", "method": {"name": "r²SCAN+rVV10", "program": "our DFT code"}, "notes": ["A learned potential took the relaxation's first steps, and DFT finished it. No distortion of lower symmetry was looked for, except any that an order of spins or orbitals brings, so the crystal may be unstable against one.", "The values with spin–orbit coupling rest on a further run, with no atom moved. All the others leave it out. In our tests on six compounds, our DFT code and VASP differed by 0.01 eV per atom on average in the coupling's effect on the formation energy.", "The hull is built from a list of measured and predicted phases of these elements, in the same method. Most of those were relaxed by a learned potential and then loosely by DFT, which in a few left the potential's cell as it was.", "A label such as I1 counts that element's sites, in the structure's order.", "The formation energy is relative to bcc Cs, bcc Rb and solid I₂.", "The gap of a halide in r²SCAN+rVV10 is typically 25 to 35% too narrow, by our tests.", "With spin–orbit coupling a gap in r²SCAN+rVV10 is usually too narrow, so it needn't be nearer the real one than the gap without."], "structure": {"cell": {"a": 5.24, "c": 12.91}, "sites": [["Cs", "1a", 0, 0, 0], ["Rb", "2d", "1/3", "2/3", 0.3399], ["I", "1b", 0, 0, 0.5], ["I", "2d", "1/3", "2/3", 0.82]], "relaxed_in": "r²SCAN+rVV10", "before_relaxation": {"source": "a calculated one from the Open Quantum Materials Database", "space_group": "P-3m1", "cell": {"a": 5.364, "c": 13.133}, "sites": [["Cs", "1a", 0, 0, 0], ["Rb", "2d", "1/3", "2/3", 0.3392], ["I", "1b", 0, 0, 0.5], ["I", "2d", "1/3", "2/3", 0.8216]]}}, "values": {"formation_energy_eV_per_atom": -1.726, "energy_above_hull_meV_per_atom": 15, "cohesive_energy_eV_per_atom": 2.86, "band_gap_eV": 4.41, "gap_is_direct": true, "least_direct_gap_eV": 4.41, "density_g_per_cm3": 3.7, "volume_Å3_per_atom": 51.16, "magnetic_order": "none", "formation_energy_with_spin_orbit_eV_per_atom": -1.713, "band_gap_with_spin_orbit_eV": 4.1, "least_direct_gap_with_spin_orbit_eV": 4.1, "dimensions_of_bonding": 3, "is_polar": false, "nearest_neighbours_Å": {"Rb–I": 3.66, "Cs–I": 3.81}, "neighbours": {"Cs": "6 I at 3.81 Å [CsI₆ octahedron, angles 87 to 93°]", "Rb": "6 I at 3.66 Å [RbI₆ octahedron]", "I1": "6 Rb at 3.66 Å", "I2": "3 Rb at 3.66 Å and 3 Cs at 3.81 Å"}, "lowest_mixture_of_other_formulas": [{"formula": "RbI", "space_group": "Fm-3m", "share_of_atoms": 0.667, "formation_energy_eV_per_atom": -1.71, "structure_is_from": "the Materials Project"}, {"formula": "CsI", "space_group": "Pm-3m", "share_of_atoms": 0.333, "formation_energy_eV_per_atom": -1.802, "structure_is_from": "the Materials Project"}], "energy_above_that_mixture_meV_per_atom": 15}, "notes_on_the_results": {"notes": ["Learned potentials relaxed some other structures of this formula and put them higher, and DFT didn't calculate them. The nearest is in space group P-4m2, and is estimated to lie about 125 meV per atom higher.", "The relaxed crystal is itself among the listed phases, one from OQMD.", "No moments survive from a start with parallel spins.", "The band gap is direct, at Γ."], "on_the_method": {"known_error": "On compounds with a large volume per atom in our tests, it missed measured formation enthalpies by 0.06 eV per atom and volumes by 1.7% on average. Its competing phases and elements may have used any of our builds. Put on one zero, their energies agreed within 0.13 meV per atom in nine of ten, but about one magnetic run in fifty ended in another state."}}, "run_times": {"relaxation_and_ground_state": ["The learned potential PET-MAD, first guess at the structure, which DFT may not use (6 atoms): 11 s on 4 vCPUs (Intel Xeon).", "Our DFT code, r²SCAN+rVV10 single point, 2 runs (6 atoms, 36 k-points): 5 s and 8 s (spin-polarised) on 4 vCPUs.", "Our DFT code, r²SCAN+rVV10 relaxation (6 atoms, 36 k-points, 5 steps): 10 s on 4 vCPUs (Intel Xeon).", "Our DFT code, r²SCAN+rVV10 relaxation (6 atoms, 144 k-points, 3 steps): 4 s on 16 vCPUs (AMD EPYC).", "Our DFT code, r²SCAN+rVV10 single point with band energies, 2 runs (6 atoms, 36 k-points): 5 s (bands at 3 k-points) and 23 s (bands at 51 k-points) on 4 vCPUs.", "Our DFT code, r²SCAN+rVV10+SOC single point with band energies, 2 runs (6 atoms, 36 k-points): 4 s (bands at 8 k-points) and 11 s (with a search for the band edges over many further k-points) on 16 vCPUs.", "Together these used 9.2 vCPU-minutes."]}}